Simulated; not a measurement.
{"formula": "K2MgMo2O8·2H2O", "space_group": "P-1", "property": "refractive index and optical absorption", "method": {"name": "r²SCAN by independent particles, moved to HSE06's gap, without excitons, local fields, phonons or spin–orbit coupling", "program": "dft", "known_error": "In our tests on 54 crystals with direct gaps over 1.2 eV, it missed the refractive index measured below the gap by 3% on average, while Abbe numbers were about a quarter too high, and absorption near the edge was often only half the measured."}, "notes": ["The onsets share the error of HSE06's gap. In our tests on 35 oxides of early transition metals to which it gave over 4 eV, HSE06's gap was always wider than the measured one, mostly an edge of absorption, by 1.0 eV on average.", "Coordinates of k are in the reciprocal axes of the conventional cell.", "The remaining notes are on the crystal's structure and ground state.", "In a wide-gap oxide of Ti, V, Nb, Ta, Mo or W, the gap in r²SCAN is typically 0 to 15% below the measured edge of absorption, by our tests."], "caution": "The crystal's structure or ground state is in some doubt; see the notes after the results.", "values": {"refractive_index_at_long_wavelengths": 1.76, "electronic_permittivity": 3.11, "refractive_index_at_589_nm": 1.8, "refractive_index_at_589_nm_by_polarisation": {"at 4° from a": 1.78, "at 35° from c": 1.79, "at 24° from b": 1.82}, "birefringence_at_long_wavelengths": 0.043, "birefringence_at_589_nm": 0.045, "abbe_number": 35, "onset_of_direct_absorption_at_1_per_μm_eV": 5.95, "onset_above_band_gap_eV": 0.03, "onset_of_direct_absorption_at_10_per_μm_eV": 6.08, "direct_absorption_at_589_nm_per_μm": 0, "efficiency_of_an_ideal_solar_cell_0.5_μm_thick_by_direct_absorption_percent": 0.0}, "structure": {"cell": {"a": 5.862, "b": 6.486, "c": 7.7, "alpha": 110.9, "beta": 96.28, "gamma": 109.25}, "sites": [["K", "2i", 0.3383, 0.7108, 0.2425], ["Mg", "1a", 0, 0, 0], ["Mo", "2i", 0.3281, 0.6634, 0.7619], ["O", "2i", 0.0515, 0.986, 0.2672], ["O", "2i", 0.1007, 0.7055, 0.8917], ["O", "2i", 0.2378, 0.3507, 0.6255], ["O", "2i", 0.3547, 0.8128, 0.613], ["O", "2i", 0.3783, 0.2318, 0.0722], ["H", "2i", 0.0745, 0.1317, 0.7041], ["H", "2i", 0.123, 0.1314, 0.389]], "relaxed_in": "r²SCAN", "starting_structure": "a calculated one from the Materials Project"}, "ground_state": {"method": "r²SCAN", "program": "dft", "energy_above_hull_meV_per_atom": 0, "magnetic_order": "none"}, "notes_on_the_results": {"notes": ["Every transition is moved up by 1.10 eV, which makes the least direct gap 5.95 eV, as in HSE06. The band gap in HSE06 is 5.91 eV, and without phonons nothing is absorbed between the two.", "The transition across r²SCAN's least direct gap, at a point near k = (−0.03, 0.01, 0.13), is weak: its Kane energy 2|p|²/m is 0.47 eV, as a mean over polarisations. The first transition at that point whose mean Kane energy is 1 eV or more lies 0.26 eV higher.", "Some polarisation reaches 1 per μm at 5.95 eV, and at 6.11 eV all of them do, a spread of 0.16 eV. The first polarisation lies at 19° from a and the last at 15° from b, 83° apart.", "Up to 13 eV, the mean ε₂, smoothed, has peaks of 6.8 at 6.5 eV, 4.7 at 9.4 eV and 3.4 at 11.1 eV.", "The remaining notes are on the crystal's structure and ground state.", "Learned potentials relaxed some other structures of this formula and put them higher, and DFT didn't calculate them, so one may still be lower."]}, "run_times": {"this_property": ["HSE06 single point with band energies (19 atoms, 24 k-points, bands at 6 k-points): 18 s on 16 vCPUs (AMD EPYC).", "r²SCAN single point with independent-particle optics, 2 runs (19 atoms, 75 k-points): 10 s (1 k-point for the optics, 46 empty bands) and 1.7 min (65 empty bands) on 16 vCPUs (AMD EPYC).", "Together these used 35 vCPU-minutes."]}}